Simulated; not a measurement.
{"formula": "Sb2Te", "space_group": "P-3m1", "property": "dilute substitutional solute", "of": {"solute": "Mn"}, "method": {"name": "r²SCAN+rVV10 supercell, relaxed in a fixed cell and corrected for its strain", "program": "dft", "known_error": "In pure non-magnetic metals, plain r²SCAN missed 22 measured heats of solution by 0.13 eV on average and up to 0.5, 32 changes of volume by 0.6 Å³ and up to 3.8, with transition metals' the worst, and 18 bindings with a vacancy by 0.07 eV and up to 0.2, and all three heats at saturation were 0.3 to 0.7 eV too high; no compound was checked."}, "notes": ["One atom of Mn took the place of one of Sb or Te in a supercell of 63 atoms that repeats every 11.4 Å, and the atoms were relaxed in the fixed cell. Each of five unlike sites was calculated.", "An element's sites are numbered in the order in which the structure lists them.", "The values leave out spin–orbit coupling."], "caution": "Some of these results are doubtful; see the notes after them.", "structure": {"cell": {"a": 4.31, "c": 17.787}, "sites": [["Sb", "2c", 0, 0, 0.3489], ["Sb", "2d", "1/3", "2/3", 0.11], ["Sb", "2d", "1/3", "2/3", 0.4343], ["Te", "1a", 0, 0, 0], ["Te", "2d", "1/3", "2/3", 0.7948]], "relaxed_in": "r²SCAN+rVV10", "starting_structure": "a calculated one from the Materials Project"}, "values": {"replaces": "Sb", "site": ["Sb", "2d", "1/3", "2/3", 0.11], "heat_of_solution_from_its_element_eV": -1.04, "chemical_potential_of_the_replaced_atom_for_that_heat_from_its_element_eV": 0.0, "heat_of_solution_at_saturation_eV": -0.12, "change_of_volume_Å3_per_solute_atom": -12.6, "solute_moment_μB": 4.4}, "ground_state": {"method": "r²SCAN+rVV10", "program": "dft", "energy_above_hull_meV_per_atom": 6, "magnetic_order": "none"}, "notes_on_the_results": {"notes": ["Its heat of solution on Sb2 is −1.04 eV, counted from antiferromagnetic δ-Mn (space group Im-3m, lower in r²SCAN+rVV10 than its usual form), so dissolving it gives off heat. That is for the growth of the host that favours the solute most, with a chemical potential, counted from the element at 0 K, of 0.00 eV for Sb, in equilibrium with elemental Sb. The heat would be 0.53 eV on Sb1, 0.86 eV on Sb3, 0.90 eV on Te2 and 1.61 eV on Te1, in the growth that favours each. At saturation the heat on Sb2 is −0.12 eV, with chemical potentials, counted from the elements at 0 K, of −0.92 eV for Mn and 0.00 eV for Sb, in equilibrium with elemental Sb, solid Sb₈Te₉ and solid MnTe from our own calculations. That heat depends on how stable solid MnTe really is, for which only a predicted structure was used. With little or no cost even then, it may dissolve far beyond the dilute limit, or form a compound that isn't listed.", "With the Mn on Sb2, relaxing moves the nearest atoms: 6 Te by 0.15 Å inwards on average. The Mn ends 0.11 Å off the site, and as nearest neighbours has 6 Te at 2.89 to 2.97 Å. By the cell's stress and the host's bulk modulus, each atom of Mn would shrink the crystal by 12.6 Å³, or 40% of a mean atom's volume. The solute is set against the supercell relaxed without it, which lies 0.02 eV above the undistorted crystal. The Mn has a moment of 4.41 μB. A real solute's may fluctuate or be screened, which this calculation can't show, and its size and heat depend on it. The cell has a net moment of 4.99 μB, along the solute's.", "On Sb1 the Mn would change the volume by −15.3 Å³, has a moment of 4.37 μB, and has 3 Sb at 2.88 Å and 3 Te at 3.10 Å. On Sb3 it would change the volume by −16.4 Å³, has a moment of 4.30 μB, and has 6 Sb at 2.81 to 3.17 Å. On Te2 it would change the volume by −20.2 Å³, ends 0.57 Å off the site, has a moment of 4.25 μB, and has 6 Sb at 2.89 to 3.05 Å.", "With the Mn on Te1, a check fails. It seems to shift the Fermi level of so small a supercell, which can make its energy far too high. That bears only on a much dearer site's figure.", "No site between the atoms was calculated. Each cell was relaxed again after the Mn had been pushed 0.3 Å off its place, so that no symmetry could hold it. That gained no more than 0.02 eV. A lower form may still have been missed. Zero-point motion and the entropy of vibrations are left out.", "Only the neutral solute was calculated. The host's bands only touch or overlap slightly, so the real crystal may have a gap, and a charged solute may then cost less.", "The remaining notes are on the crystal's structure and ground state.", "The ground state's bands, in r²SCAN+rVV10, touch or overlap only slightly, and that functional can close a real gap."]}, "run_times": {"this_property": ["Choice of a supercell: 4 s on 16 vCPUs (Intel Xeon).", "r²SCAN+rVV10 single point, 3 runs (9 atoms, 168 k-points): 12 to 13 s each on 4 vCPUs (AMD EPYC), summing to 38 s.", "r²SCAN+rVV10 single point, 15 runs (63 atoms): from 46 s (24 k-points) to 2.2 min (24 k-points, spin-polarised) on 16 vCPUs (AMD EPYC), summing to 21 min.", "r²SCAN+rVV10 relaxation in a fixed cell, 20 runs (63 atoms, 9 k-points): from 35 s (6 steps) to 4.3 min (spin-polarised, 7 steps) on 16 vCPUs (AMD EPYC), summing to 45 min.", "Together these used 18 vCPU-hours.", "Its runs, timed or not, include those on the perfect crystal, but not any shared ones behind its elements' energies and its competing phases."]}}